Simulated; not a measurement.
{"formula": "TaAl2", "space_group": "Pnma", "property": "orbital make-up of the electronic states", "method": {"name": "r²SCAN, with Löwdin's projections of the states", "program": "our DFT code", "known_error": "In our tests on 61 crystals, our DFT code and VASP agreed within 0.05 eV on a centre and 1 point on a share nine times in ten, but another choice of orbitals often changes a share by 10 to 60% of itself, and typically moves a centre by 0.1 eV, or by 0.3 for an early metal's d and 0.7 for a metal's p."}, "notes": ["Our DFT code projects the states on free atoms' orbitals, made orthogonal by Löwdin's method, and our own script averages over energy, so counts and shares are approximate.", "A shell's centre is the mean energy of the middle 80% of its filled states, over all its element's atoms, and its marks are the means around their 10% and 90% points. Its count includes its share of the bonds, so a formally empty shell has one too.", "Energies are from the Fermi level, and states are counted down to −17 eV. A shell may have gaps between its marks, so its centre is a mean and needn't be a level. Weight in a distant band can pull a mark far out, and the centre too.", "Densities of states are of both spins, and are converged to about 5%, except beside narrow peaks and in dips. Those at the Fermi level are averaged over about 0.1 eV, so beside a steep edge they take in its tail.", "The rest of the states lies in shells that aren't named, such as most elements' outer s, or in no orbital, as between the atoms. Most metals' empty p shells aren't projected on, so their neighbours' counts and shares take in part of that weight.", "These states are calculated without spin–orbit coupling, which would split Ta 5d."], "values": {"filled_shells": {"Ta 5d": {"electrons_per_atom": 4.3, "centre_eV": -2.55, "lower_mark_eV": -5.5, "upper_mark_eV": -0.7}, "Al 3p": {"electrons_per_atom": 2.1, "centre_eV": -4.07, "lower_mark_eV": -8.2, "upper_mark_eV": -1.4}}, "states_at_the_fermi_level_per_eV_per_atom": 0.42, "mean_states_per_eV_per_atom_in_ranges_from_the_fermi_level": {"−1.5 to 0 eV": 0.35, "−0.3 to 0 eV": 0.33, "0 to 0.3 eV": 0.41, "0 to 1.5 eV": 0.43}, "shares_at_the_fermi_level_percent": {"Ta 5d": 68, "Al 3p": 22, "the rest": 11}, "states_at_the_fermi_level_per_eV_per_atom_of_its_element": {"Ta 5d": 0.85, "Al 3p": 0.14}}, "structure": {"cell": {"a": 5.672, "b": 3.827, "c": 8.848}, "sites": [["Ta", "4c", 0.1213, 0.25, 0.1033], ["Al", "4c", 0.1214, 0.25, 0.431], ["Al", "4c", 0.143, 0.25, 0.7635]], "relaxed_in": "r²SCAN", "starting_structure": "a calculated one from the Alexandria database"}, "ground_state": {"method": "r²SCAN", "program": "our DFT code", "energy_above_hull_meV_per_atom": 40, "magnetic_order": "none"}, "notes_on_the_results": {"notes": ["Within 1.5 eV of the Fermi level the density of states, per eV and atom and averaged over about 0.1 eV, is highest (0.54) at the upper end of that range. Within 1.5 eV of the Fermi level it is lowest (0.29) at −0.60 eV."]}, "run_times": {"this_property": ["Our DFT code, r²SCAN single point with density of states (12 atoms, 216 k-points, 1,632-point k-mesh for the density of states): 19 s on 16 vCPUs (AMD EPYC)."]}}